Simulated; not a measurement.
{"formula": "SrLa2Ga4", "space_group": "Immm", "property": "optical response and colour of a metal", "method": {"name": "r²SCAN", "program": "dft", "known_error": "In our tests on 21 metals, its reflectance near 633 nm missed the measured one by 4 percentage points in the median, but by 19 to 28 in copper, TiN and AuAl₂, and in an earlier test by 38 in VN."}, "notes": ["The spectrum is that of independent particles, without local fields or spin–orbit coupling. The free electrons' damping isn't calculated, but taken as 0.1 eV. The transitions between bands are smeared by 0.1 eV, and their lifetimes, which would smooth peaks and dips, are left out.", "A reflectance is a flat surface's at normal incidence, and the colour is that of its mirror reflection in daylight. They and ε are means over polarisations. The film is free-standing and has that mean ε, and the sunlight is AM1.5G. The sphere is far smaller than the wavelength, and a value for a range is a mean over photon energy.", "r²SCAN misplaces the f levels of La, so the transitions from or to them are unreliable.", "The lowest plasmon is taken as the first energy at which ε₁ rises through zero with an ε₂ under 2, or under 5 if that zero is sharp. The strongest peak of energy loss can lie far higher. Over 8 eV ε₁ often grazes zero, so the plasmon can be many eV wide, and another zero could have counted. Its energy hasn't been tested against measurement."], "structure": {"cell": {"a": 4.283, "b": 4.664, "c": 18.921}, "sites": [["Sr", "2a", 0, 0, 0], ["La", "4j", 0.5, 0, 0.1828], ["Ga", "4i", 0, 0, 0.4342], ["Ga", "4j", 0.5, 0, 0.3582]], "relaxed_in": "r²SCAN", "starting_structure": "a calculated one from the Alexandria database"}, "values": {"unscreened_plasma_energy_of_free_electrons_eV": 2.17, "least_unscreened_plasma_energy_over_polarisations_eV": 1.71, "polarisation_of_plasmon_and_onset": "along a", "lowest_plasmon_eV": 12.15, "interband_onset_eV": null, "reflectance_percent": {"450 nm": 46, "550 nm": 53, "633 nm": 51, "650 nm": 51}, "permittivity_at_633_nm": {"ε1": 3.1, "ε2": 19}, "interband_ε2": {"0.5 eV": 40, "0.75 eV": 37, "1 eV": 28, "1.25 eV": 23, "1.5 eV": 19, "2 eV": 19, "3 eV": 9.4, "5 eV": 8.1}, "colour_CIELAB": {"L*": 78, "a*": -4, "b*": 6, "C*": 7}, "sunlight_absorbed_by_an_opaque_piece_percent": 48, "daylight_through_a_10_nm_film_percent": 25, "width_of_hyperbolic_range_eV": 0.0, "absorption_of_a_small_sphere_in_water_um2_per_um3": {"400 to 700 nm": 19, "700 to 1350 nm": 5.5}, "mean_interband_ε2_from_800_to_2500_nm": 29}, "ground_state": {"method": "r²SCAN", "program": "dft", "energy_above_hull_meV_per_atom": 62, "magnetic_order": "none"}, "notes_on_the_results": {"notes": ["The free electrons' plasma energy is 2.17 eV (2.9 along a, 1.8 along b and 1.7 along c). The plasmon is given for light polarised along a, where the crystal conducts best. That polarisation's ε₁ first rises through zero at 0.42 eV, but with an ε₂ of 37 that is too damped to count as a plasmon. The lowest zero that is sharp, or has little loss, is the plasmon at 12.15 eV.", "For light polarised along a, the ε₂ of the transitions between bands is already over 1 at 0.3 eV, the lowest energy that is looked at, so no onset is given. A clear window, in which it stays under 1 just above the plasmon, is looked for only where the plasmon lies under 5 eV.", "At 633 nm, depending on the polarisation, it reflects 52% along a, 48% along b and 53% along c, a contrast of 5 points.", "The absorption of a small sphere of it in water has no strong, clear peak between 0.5 and 5 eV, but rises to 63 μm² per μm³ by 5 eV. The sphere's plasmon needs ε₁ near −3.5 and a small ε₂.", "From 2.05 eV to 4.09 eV, ε₁ is negative for one polarisation and positive for another, and that is the widest of several such stretches. But to count as hyperbolic it has to be larger in size than ε₂ in both, and no such range is 0.05 eV wide. Within that stretch it comes nearest at 3.64 eV, where ε is 3.6 + 11i along a, 1.4 + 9.3i along b and −2.5 + 9.6i along c."]}, "run_times": {"this_property": ["r²SCAN single point with independent-particle optics (7 atoms, 320 k-points, 160-point k-mesh for the optics, 125 bands, k·p interpolation between the k-points): 52 s on 4 vCPUs (AMD EPYC)."]}}